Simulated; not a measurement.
{"formula": "ZnTa2O6", "space_group": "C2/m", "property": "refractive index and optical absorption", "method": {"name": "r²SCAN by independent particles, moved to HSE06's gap, without excitons, local fields, phonons or spin–orbit coupling", "program": "dft", "known_error": "In our tests on 54 crystals with direct gaps over 1.2 eV, it missed the refractive index measured below the gap by 3% on average, while Abbe numbers were about a quarter too high, and absorption near the edge was often only half the measured."}, "notes": ["The onsets share the error of HSE06's gap. In our tests on 35 oxides of early transition metals to which it gave over 4 eV, HSE06's gap was always wider than the measured one, mostly an edge of absorption, by 1.0 eV on average.", "Coordinates of k are in the reciprocal axes of the conventional cell.", "The remaining notes are on the crystal's structure and ground state.", "In a wide-gap oxide of Ti, V, Nb, Ta, Mo or W, the gap in r²SCAN is typically 0 to 15% below the measured edge of absorption, by our tests."], "values": {"refractive_index_at_long_wavelengths": 2.02, "electronic_permittivity": 4.1, "refractive_index_at_589_nm": 2.06, "refractive_index_at_589_nm_by_polarisation": {"along b": 2.0, "at 11° from c": 2.0, "at 35° from a": 2.18}, "birefringence_at_long_wavelengths": 0.167, "birefringence_at_589_nm": 0.179, "abbe_number": 40, "onset_of_direct_absorption_at_1_per_μm_eV": 5.8, "onset_above_band_gap_eV": 0.17, "onset_of_direct_absorption_at_10_per_μm_eV": 6.25, "direct_absorption_at_589_nm_per_μm": 0, "efficiency_of_an_ideal_solar_cell_0.5_μm_thick_by_direct_absorption_percent": 0.0}, "structure": {"cell": {"a": 9.814, "b": 3.78, "c": 6.5, "beta": 114.23}, "sites": [["Zn", "2a", 0, 0, 0], ["Ta", "4i", 0.1822, 0, 0.6461], ["O", "4i", 0.012, 0, 0.7088], ["O", "4i", 0.3035, 0, 0.431], ["O", "4i", 0.3444, 0, 0.9103]], "relaxed_in": "r²SCAN", "starting_structure": "a guess, made by putting other elements into a known structure and scaling its cell"}, "ground_state": {"method": "r²SCAN", "program": "dft", "energy_above_hull_meV_per_atom": 78, "magnetic_order": "none"}, "notes_on_the_results": {"notes": ["Every transition is moved up by 1.22 eV, which makes the least direct gap 5.73 eV, as in HSE06. The band gap in HSE06 is 5.63 eV, and without phonons nothing is absorbed between the two.", "The transition across r²SCAN's least direct gap, at a point near k = (0.43, 0.42, −0.52), is weak: its Kane energy 2|p|²/m is 0.10 eV, as a mean over polarisations. The first transition at that point whose mean Kane energy is 1 eV or more lies 1.25 eV higher.", "Some polarisation reaches 1 per μm at 5.75 eV, and at 5.97 eV all of them do, a spread of 0.23 eV. The first polarisation lies at 8° from a and the last along c, 77° apart.", "Up to 13 eV, the mean ε₂, smoothed, has peaks of 7.9 at 7.5 eV and 5.0 at 11.9 eV.", "The remaining notes are on the crystal's structure and ground state.", "The crystal lies 78 meV per atom above another structure of this formula, a measured one (COD 2002311) in space group Pbcn."]}, "run_times": {"this_property": ["HSE06 single point with band energies (9 atoms, 50 k-points, bands at 7 k-points): 12 s on 16 vCPUs (AMD EPYC).", "r²SCAN single point with independent-particle optics, 2 runs (9 atoms, 180 k-points): 17 s (1 k-point for the optics, 27 empty bands) and 2.9 min (36 empty bands) on 4 vCPUs (AMD EPYC).", "Together these used 16 vCPU-minutes."]}}